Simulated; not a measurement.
{"formula": "Ba3Pd7Sn2", "space_group": "R-3m", "property": "orbital make-up of the electronic states", "method": {"name": "r²SCAN, with Löwdin's projections of the states", "program": "our DFT code", "known_error": "In our tests on 61 crystals, our DFT code and VASP agreed within 0.05 eV on a centre and 1 point on a share nine times in ten, but another choice of orbitals often changes a share by 10 to 60% of itself, and typically moves a centre by 0.1 eV, or by 0.3 for an early metal's d and 0.7 for a metal's p."}, "notes": ["Our DFT code projects the states on free atoms' orbitals, made orthogonal by Löwdin's method, and our own script averages over energy, so counts and shares are approximate.", "A shell's centre is the mean energy of the middle 80% of its filled states, over all its element's atoms, and its marks are the means around their 10% and 90% points. Its count includes its share of the bonds, so a formally empty shell has one too.", "Energies are from the Fermi level, and states are counted down to −12 eV, or −17 for Ba 5p, Sn 5s and Sn 5p. A shell may have gaps between its marks, so its centre is a mean and needn't be a level. Weight in a distant band can pull a mark far out, and the centre too.", "Densities of states are of both spins, and are converged to about 5%, except beside narrow peaks and in dips. Those at the Fermi level are averaged over about 0.1 eV, so beside a steep edge they take in its tail.", "The rest of the states lies in shells that aren't named, such as most elements' outer s, or in no orbital, as between the atoms. Most metals' empty p shells aren't projected on, so their neighbours' counts and shares take in part of that weight.", "The empty d shell of Ba is projected on for the shares, and not for the counts.", "The d shell of Ba is wide enough to take in part of the neighbours' states, so its weight at the Fermi level can be too high.", "These states are calculated without spin–orbit coupling, which would split Ba 5p and Sn 5p."], "values": {"filled_shells": {"Ba 5p": {"electrons_per_atom": 5.9, "centre_eV": -13.91, "lower_mark_eV": -14.4, "upper_mark_eV": -13.0}, "Pd 4d": {"electrons_per_atom": 9.5, "centre_eV": -2.84, "lower_mark_eV": -4.1, "upper_mark_eV": -1.6}, "Sn 5s": {"electrons_per_atom": 1.5, "centre_eV": -7.88, "lower_mark_eV": -9.6, "upper_mark_eV": -1.8}, "Sn 5p": {"electrons_per_atom": 2.9, "centre_eV": -3.46, "lower_mark_eV": -6.3, "upper_mark_eV": -0.5}}, "states_at_the_fermi_level_per_eV_per_atom": 0.38, "mean_states_per_eV_per_atom_in_ranges_from_the_fermi_level": {"−1.5 to 0 eV": 0.49, "−0.3 to 0 eV": 0.41, "0 to 0.3 eV": 0.33, "0 to 1.5 eV": 0.54}, "shares_at_the_fermi_level_percent": {"Pd 4d": 31, "Ba 5d": 22, "Sn 5p": 19, "Sn 5s": 3, "the rest": 25}, "states_at_the_fermi_level_per_eV_per_atom_of_its_element": {"Ba 5d": 0.33, "Pd 4d": 0.2, "Sn 5s": 0.075, "Sn 5p": 0.44}}, "structure": {"cell": {"a": 5.924, "c": 26.246}, "sites": [["Ba", "3a", 0, 0, 0], ["Ba", "6c", 0, 0, 0.1404], ["Pd", "3b", 0, 0, 0.5], ["Pd", "18h", 0.1632, 0.8368, 0.4129], ["Sn", "6c", 0, 0, 0.3309]], "relaxed_in": "r²SCAN", "starting_structure": "a calculated one from the Alexandria database"}, "ground_state": {"method": "r²SCAN", "program": "our DFT code", "energy_above_hull_meV_per_atom": 72, "magnetic_order": "none"}, "notes_on_the_results": {"notes": ["Within 1.5 eV of the Fermi level the density of states, per eV and atom and averaged over about 0.1 eV, is highest (0.88) at +1.25 eV. Within 1.5 eV of the Fermi level it is lowest (0.32) at +0.20 eV."]}, "run_times": {"this_property": ["Our DFT code, r²SCAN single point with density of states, 2 runs (12 atoms, 7×7×7 k-mesh, 13×13×13 k-mesh for the density of states): 35 to 48 s each on 16 vCPUs (AMD EPYC).", "Of these, the runs added for the analysis of the shells (methods run: r²SCAN) used 13 vCPU-minutes.", "Of these, the runs added for the analysis of the Fermi level (methods run: r²SCAN) used 9.3 vCPU-minutes.", "A calculation may also rest on runs that weren't added for it."]}}